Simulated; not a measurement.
{"formula": "NiPd4Au3", "space_group": "I4/mmm", "property": "Bader charges", "method": {"name": "r²SCAN, with Bader's analysis of the density", "program": "our DFT code", "known_error": "In our tests on over 100 crystals, our DFT code's and VASP's mean charges of an element differed by 0.01 e in the median, and by about 0.3 e at most, in perchlorates, where our DFT code's match a calculation with all the electrons."}, "notes": ["Sites are numbered by element in the order of the structure's list, and are given only where an element's atoms differ by 0.05 e or more.", "A Bader charge is not an oxidation state: in a salt it's usually smaller, and in an alloy it also counts how the atoms share the space.", "Our own script averages the atoms' charges, and gives any maximum of the density on a bond between two like atoms of a non-metal or metalloid to those atoms.", "The values leave out spin–orbit coupling.", "The remaining notes are on the crystal's structure and ground state.", "r²SCAN can give a metal moments that are too large, or that the real one lacks, and can choose the wrong order."], "caution": "Some of these results are doubtful; see the notes after them.", "structure": {"cell": {"a": 3.987, "c": 15.585}, "sites": [["Ni", "2a", 0, 0, 0], ["Pd", "8g", 0, 0.5, 0.1195], ["Au", "2b", 0, 0, 0.5], ["Au", "4e", 0, 0, 0.2505]], "relaxed_in": "r²SCAN", "starting_structure": "a calculated one from the Alexandria database"}, "values": {"mean_charges_e": null}, "ground_state": {"method": "r²SCAN", "program": "our DFT code", "energy_above_hull_meV_per_atom": 38, "magnetic_order": "ferromagnetic", "kind_of_order_is_decided_in_this_method": false}, "notes_on_the_results": {"notes": ["A run for this analysis departs from the ground state's: a moment differs by 0.15 μB. So one of the two isn't converged, or they are in different states. For that reason its figures, which follow, don't count as the crystal's values.", "Bader charges, in e, as each element's mean: Ni +0.44, Pd −0.01 and Au −0.14.", "Where an element's atoms differ, their charges by site are: Au1 −0.24 and Au2 −0.09.", "The atoms' regions have mean volumes, in Å³, of: Ni 11.3, Pd 15.2 and Au 17.2.", "The remaining notes are on the crystal's structure and ground state.", "The magnetic order is undecided, since an order that lay near or below parallel spins in rougher runs has no final run on this structure.", "A distortion to a lower symmetry strains the crystal by up to 0.3% and shifts atoms by up to 0.02 Å, which is averaged out in the structure that is given."]}, "run_times": {"this_property": ["Our DFT code, r²SCAN single point with Bader charges (16 atoms, 405 k-points, spin-polarised): 2.7 min on 16 vCPUs (AMD EPYC)."]}}